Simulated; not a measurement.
{"formula": "LiGdNiPb", "space_group": "F-43m", "property": "band gap", "method": {"name": "HSE06, without phonons or spin–orbit coupling", "program": "dft", "known_error": "In our tests on eight compounds of Cr, Fe, Co or Ni without moments, HSE06's gap was always wider than the measured one, by 0.5 to 2.3 eV, about as much as it lay above plain r²SCAN's."}, "notes": ["Whether the gap is direct is judged in the zone of the magnetic cell, which is twice as large as the crystal's primitive cell and folds its bands.", "HSE06 with spin–orbit coupling isn't set up here for magnets.", "Spin–orbit coupling, which is left out, may change this gap.", "The remaining notes are on the crystal's structure and ground state.", "r²SCAN can choose the wrong magnetic order, or give one to a crystal that really has none."], "structure": {"cell": {"a": 6.645}, "sites": [["Li", "4a", 0, 0, 0], ["Gd", "4c", 0.25, 0.25, 0.25], ["Ni", "4b", 0.5, 0.5, 0.5], ["Pb", "4d", 0.75, 0.75, 0.75]], "relaxed_in": "r²SCAN", "starting_structure": "a calculated one from the Alexandria database"}, "values": {"band_gap_eV": 0.44, "gap_type": "indirect", "least_direct_gap_eV": 1.11, "band_gap_with_spin_orbit_eV": null}, "ground_state": {"method": "r²SCAN", "program": "dft", "energy_above_hull_meV_per_atom": 73, "band_gap_eV": 0.43, "band_gap_with_spin_orbit_eV": 0.43, "magnetic_order": "antiferromagnetic"}, "run_times": {"this_property": ["HSE06 single point with band energies (8 atoms, 49 k-points, bands at 7 k-points, spin-polarised): 15 s on 16 vCPUs (AMD EPYC).", "PBEsol+U single point (8 atoms, 25 k-points, spin-polarised): 5 s on 4 vCPUs (Intel Xeon).", "HSE06 single point (8 atoms, 49 k-points, spin-polarised): 17 s on 16 vCPUs (Intel Xeon).", "Together these used 8.9 vCPU-minutes."]}}